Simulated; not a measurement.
{"formula": "CaNiF4", "space_group": "C2/c", "property": "Bader charges", "method": {"name": "r²SCAN+U (U = 2.4 eV on Ni), with Bader's analysis of the density", "program": "our DFT code", "known_error": "In our tests on over 100 crystals, our DFT code's and VASP's mean charges of an element differed by 0.01 e in the median, and by about 0.3 e at most, in perchlorates, where our DFT code's match a calculation with all the electrons."}, "notes": ["A Bader charge is not an oxidation state: in a salt it's usually smaller, and in an alloy it also counts how the atoms share the space.", "Our own script averages the atoms' charges, and gives any maximum of the density on a bond between two like atoms of a non-metal or metalloid to those atoms.", "The remaining notes are on the crystal's structure and ground state.", "In our tests on five chlorides and bromides, the gap in r²SCAN with a U was up to 1.5 eV too narrow. We have tested no fluoride, whose gap may be several eV too narrow.", "r²SCAN+U can choose the wrong magnetic order, or give one to a crystal that really has none."], "caution": "The crystal's structure or ground state is in some doubt; see the notes after the results.", "values": {"mean_charges_e": {"Ca": 1.7, "Ni": 1.49, "F": -0.8}, "mean_basin_volumes_Å3": {"Ca": 12.2, "Ni": 8.9, "F": 15.2}}, "structure": {"cell": {"a": 7.292, "b": 8.415, "c": 6.002, "beta": 115.09}, "sites": [["Ca", "4e", 0, 0.121, 0.25], ["Ni", "4e", 0, 0.5167, 0.25], ["F", "8f", 0.0182, 0.3385, 0.4904], ["F", "8f", 0.2017, 0.0117, 0.0937]], "relaxed_in": "r²SCAN+U (U = 2.4 eV on Ni)", "starting_structure": "a calculated one from the Alexandria database"}, "ground_state": {"method": "r²SCAN+U", "program": "our DFT code", "energy_above_hull_meV_per_atom": 63, "magnetic_order": "antiferromagnetic", "kind_of_order_is_decided_in_this_method": false}, "notes_on_the_results": {"notes": ["The basins leave out 2% of the cell, where the density is under 0.001 electrons per bohr³.", "The remaining notes are on the crystal's structure and ground state.", "The magnetic order is undecided, since the lowest states are too close to rank with confidence.", "The gap depends on the order: in r²SCAN+U and on the same k-points, another state, with a net moment of 2.0 μB per formula unit, has a gap that is 0.06 eV narrower."]}, "run_times": {"this_property": ["Our DFT code, r²SCAN+U single point with Bader charges (24 atoms, 144 k-points, spin-polarised): 2.2 min on 16 vCPUs (AMD EPYC)."]}}